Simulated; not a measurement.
{"property": "core-level binding energies and their shifts (XPS)", "surface": "bare Si(100), with buckled dimers (p(2×2))", "species": "MoOCl4 (tetrachlorooxomolybdenum), after a reaction on the surface. It is split into Cl2MoO (bonded to the surface's Si) and 2 × Cl (bonded to the surface's Si). Within the adsorbate 2 Mo–Cl bonds opened.", "structure_from": "r²SCAN+rVV10 in our DFT code relaxed it, after a search with a learned potential. That search was for the whole adsorbate and met this product on the way, so other products may lie lower, and the barrier to it wasn't calculated. In that functional it lies at -5.29 eV from the clean slab and the free adsorbate.", "series": ["Core levels of the products of the adsorption of compounds of Mo on bare Si(100), with buckled dimers (p(2×2)), changing the ligands", "Core levels of the products of the adsorption of MoOCl4 on Si(100), changing how the surface is ended"], "slab": "The slab was cut from the bulk crystal, with 7 atomic layers and an H-capped back. The lowest 2 layers and their H are held. Here its cell has 56 Si, 16 H, Mo, O and 4 Cl in all, on 1.18 nm², which makes 0.85 of the added species per nm². The p(2×2) buckling stands in for the real face's closely related c(4×2).", "definition": "A binding energy is the energy that takes one electron out of that atom's core shell, with the other electrons relaxed and the nuclei held, as in the main line of an X-ray photoelectron spectrum (XPS). It counts from the clean face's vacuum level, with the substrate's own lines held where they are on the clean face, as spectra are aligned in practice. A measured spectrum counts from the sample's Fermi level, and so lies several eV lower, so it's the distances between the lines here, the substrate's included, that compare with one. A shift is this line less the other, so that a positive one is a higher binding energy. Its initial-state part is the change in the depth of the shell's Kohn–Sham level without a hole, and its final-state part is the rest, which is negative where the hole is better screened. Satellites, multiplets and vibrations are left out.", "method": "Plane-wave PAW DFT in VASP 6.6.1, in r²SCAN, HSE06 and PBEsol, all on that one structure, with a cutoff of 450 eV, real-space projectors, Gaussian smearing of 0.05 eV, a shifted 2×2 mesh, and the Coulomb kernel cut off across the vacuum. The PAW files are Si_GW, H, Mo_sv, O and Cl_GW. Each energy is the difference of two self-consistent total energies, with and without the hole (ΔSCF). The hole is spherical and has no spin, and the rest of the core is frozen. The runs have no spin. The electron leaves the slab. Our own classical correction turns the thin slab, with a hole in every cell, into a thick solid with one hole. It treats the hole as a charge in a layered dielectric (after Komsa and Pasquarello, Phys. Rev. Lett. 110, 095505, 2013), whose permittivity is the slab's own answer to a field in r²SCAN. With a hole the bands' fillings are held, with few or no empty bands, so VASP's warnings of too few bands and of their order are expected. The energy is minimised until a step gains under 3 meV, or for at most 16 steps (twice, if those still gain over 30), in PBEsol from the ground state's orbitals, and then in each other functional from the last one's. That aims at the state which grows out of the ground state, though where the hole pulls an empty level down, electrons can drift into it. HSE06 took one point of that mesh, plus r²SCAN's change from there to the whole mesh. Charges are Bader's, from critic2, and count the hole's own. They're only a rough guide to a shift, since a hole makes its atom's basin swell, and the border between two atoms of one element moves easily. So a species' gain of Bader electrons overstates what the hole draws from the slab, most of all where its atom is bonded to the surface. A bond here is a distance within about 0.4 Å of the sum of two covalent radii.", "scale": "", "known_errors": "Our lab check was on bare and ended faces of Si, Ge, diamond and SiC, small organic molecules on Si and Ge, and bare III–V faces. r²SCAN missed 31 measured shifts between two lines of one element in one sample by 0.12 eV on average, or 25% of their mean size (HSE06 by 0.12 eV and PBEsol by 0.14 eV), and by 0.6 at most, and had the right sign in 24 of the 25 of 0.2 eV or more. It missed 6 distances between lines of unlike elements by 0.17 eV on average, or 0.06% (HSE06 by 0.16 eV and PBEsol by 0.24 eV), and by 0.3 at most. In a change of those from one species or surface to another it missed by 0.23 eV, or 25% of the changes' mean size. That met our own marks. It had no case like this one, with such a species on this sort of substrate, so these values' errors may be larger. A transition metal's own line in a compound is less sure: r²SCAN missed 6 measured shifts of Ti, Cr, Fe and Co between gases by 0.45 eV on average, or 18% (HSE06 by 0.30 eV). The scale of Mo is set in a metallic crystal, and carries over to other materials less well. On such scales r²SCAN's binding energies of gases were off from measurements by -0.1 to +0.1 eV for Sn, -1.2 to -0.3 eV for Ti, -1.1 to -0.3 eV for Cr, +0.3 to +0.4 eV for Fe and +0.2 to +0.9 eV for Co (at most 0.3%), and no other element was tested. A distance between such a line and another element's has that error too, and shifts between like compounds should be surer. On the molecules by which we chose the PAW files, r²SCAN's shifts differed on average from those of all-electron PySCF, whose whole core relaxes, by 0.17 eV for Mo (3%; 4 molecules; 0.04 eV in the final-state part alone), 0.09 eV for Cl (3%; 7 molecules; 0.03 eV in the final-state part alone), 0.03 eV for O (2%; 8 molecules; 0.05 eV in the final-state part alone) and 0.18 eV for Si (7%; 6 molecules; 0.11 eV in the final-state part alone). In tests on a few insulators and semiconductors, a line moved by 0.03 eV on average and 0.16 at most with the holes twice as far apart, at the same coverage (21 holes, in PBEsol); by 0.03 eV on average and 0.10 at most with a thicker slab (9 holes, in PBEsol); by 0.01 eV on average and 0.08 at most with a finer k-mesh (15 holes, in PBEsol); by 0.03 eV on average and 0.13 at most with a cutoff of 600 eV and exact projectors (9 holes, in r²SCAN). No shift of a surface species from a free molecule was checked against measurements, and such a one also has the error of the face's vacuum level. The lines are for this coverage, and include the field of the species in the other cells. In three PBEsol tests outside metals, a quarter of the coverage moved a line by 0.14 to 0.37 eV, or 14 to 27% of the species' change to the vacuum level. A line also depends on its structure: bonds 0.02 Å shorter moved one molecule's Hf 4f by 0.22 eV.", "substrate": {"about": "Its own lines are of a hole on one atom near the clean slab's middle, which is only 4 Å under its outermost atoms, moved by their initial-state shifts to the mean of that element's atoms there.", "binding_energy_eV": {"Si 2p3/2": {"r²SCAN": 104.24, "HSE06": 104.29, "PBEsol": 104.34}}, "standard_deviation_of_those_atoms'_levels_in_r²SCAN_eV": {"Si": 0.17}, "electronic_permittivity_in_the_slab's_middle_in_r²SCAN": 12.3, "change_of_the_vacuum_level_from_the_clean_face's_in_r²SCAN_eV": 0.07}, "lines": [{"line": "Mo 3d5/2", "atom": "Mo1", "which_is": "Mo in Cl2MoO, bonded to O and 2 Cl, and to Si of the surface", "atoms_like_it_with_itself": 1, "bond_lengths_ang": {"O": [1.86], "Cl": [2.23, 2.32], "surface Si": [2.32]}, "height_over_the_clean_face's_outermost_heavy_atom_ang": 1.8, "doubt": "Its energy was slow to settle, probably as electrons drifted into a level that the hole pulls down. So every functional's value may include some or all of that transfer, and a measured line may be split, or lie higher. ", "binding_energy_eV": {"r²SCAN": 234.28, "HSE06": 234.68, "PBEsol": 234.02}, "shifts": [{"from": "free MoOCl4's Mo bonded to O and 4 Cl", "eV": {"r²SCAN": -5.8, "HSE06": -6.11, "PBEsol": -5.51}, "initial-state_part_in_r²SCAN_eV": -3.03, "final-state_part_in_r²SCAN_eV": -2.77}], "in_r²SCAN": {"bader_charge_without_and_with_the_hole_e": [1.22, 0.88], "species'_gain_of_bader_electrons_with_the_hole": 0.89, "correction_for_the_hole's_images_already_included_eV": 2.41}}, {"line": "Cl 2p3/2", "atom": "Cl2", "which_is": "Cl, bonded to Si of the surface", "atoms_like_it_with_itself": 2, "bond_lengths_ang": {"surface Si": [2.07]}, "height_over_the_clean_face's_outermost_heavy_atom_ang": 1.6, "binding_energy_eV": {"r²SCAN": 204.03, "HSE06": 203.95, "PBEsol": 203.96}, "shifts": [{"from": "free MoOCl4's Cl bonded to Mo", "eV": {"r²SCAN": -1.76, "HSE06": -1.89, "PBEsol": -1.85}, "initial-state_part_in_r²SCAN_eV": -0.5, "final-state_part_in_r²SCAN_eV": -1.26}], "in_r²SCAN": {"bader_charge_without_and_with_the_hole_e": [-0.75, -0.03], "species'_gain_of_bader_electrons_with_the_hole": 0.19, "range_of_the_like_atoms'_initial-state_shifts_from_this_one_eV": [0.0, 0.17], "correction_for_the_hole's_images_already_included_eV": 2.62}}, {"line": "O 1s", "atom": "O3", "which_is": "O in Cl2MoO, bonded to Mo, and to Si of the surface", "atoms_like_it_with_itself": 1, "bond_lengths_ang": {"Mo": [1.86], "surface Si": [1.71]}, "height_over_the_clean_face's_outermost_heavy_atom_ang": 1.4, "doubt": "Its energy was slow to settle, probably as electrons drifted into a level that the hole pulls down. So every functional's value may include some or all of that transfer, and a measured line may be split, or lie higher. ", "binding_energy_eV": {"r²SCAN": 536.42, "HSE06": 536.3, "PBEsol": 536.45}, "shifts": [{"from": "free MoOCl4's O bonded to Mo", "eV": {"r²SCAN": -2.7, "HSE06": -2.92, "PBEsol": -2.66}, "initial-state_part_in_r²SCAN_eV": -1.08, "final-state_part_in_r²SCAN_eV": -1.62}], "in_r²SCAN": {"bader_charge_without_and_with_the_hole_e": [-1.26, -0.81], "species'_gain_of_bader_electrons_with_the_hole": 0.44, "correction_for_the_hole's_images_already_included_eV": 2.55}}, {"line": "Cl 2p3/2", "atom": "Cl4", "which_is": "Cl in Cl2MoO, bonded to Mo", "atoms_like_it_with_itself": 1, "bond_lengths_ang": {"Mo": [2.23]}, "height_over_the_clean_face's_outermost_heavy_atom_ang": 3.2, "doubt": "Its energy was slow to settle, probably as electrons drifted into a level that the hole pulls down. So every functional's value may include some or all of that transfer, and a measured line may be split, or lie higher. ", "binding_energy_eV": {"r²SCAN": 203.98, "HSE06": 203.94, "PBEsol": 203.97}, "shifts": [{"from": "free MoOCl4's Cl bonded to Mo", "eV": {"r²SCAN": -1.82, "HSE06": -1.9, "PBEsol": -1.84}, "initial-state_part_in_r²SCAN_eV": -0.08, "final-state_part_in_r²SCAN_eV": -1.74}], "in_r²SCAN": {"bader_charge_without_and_with_the_hole_e": [-0.48, 0.09], "species'_gain_of_bader_electrons_with_the_hole": 0.51, "correction_for_the_hole's_images_already_included_eV": 2.81}}, {"line": "Cl 2p3/2", "atom": "Cl5", "which_is": "Cl in Cl2MoO, bonded to Mo", "atoms_like_it_with_itself": 1, "bond_lengths_ang": {"Mo": [2.32]}, "height_over_the_clean_face's_outermost_heavy_atom_ang": 1.9, "doubt": "Its energy was slow to settle, probably as electrons drifted into a level that the hole pulls down. So every functional's value may include some or all of that transfer, and a measured line may be split, or lie higher. ", "binding_energy_eV": {"r²SCAN": 204.27, "HSE06": 204.2, "PBEsol": 204.26}, "shifts": [{"from": "free MoOCl4's Cl bonded to Mo", "eV": {"r²SCAN": -1.52, "HSE06": -1.64, "PBEsol": -1.55}, "initial-state_part_in_r²SCAN_eV": 0.38, "final-state_part_in_r²SCAN_eV": -1.9}], "in_r²SCAN": {"bader_charge_without_and_with_the_hole_e": [-0.54, 0.01], "species'_gain_of_bader_electrons_with_the_hole": 0.38, "correction_for_the_hole's_images_already_included_eV": 2.62}}, {"line": "Si 2p3/2", "atom": "Si6", "which_is": "surface Si bonded to 3 Si, and to Cl of the species", "atoms_like_it_with_itself": 2, "bond_lengths_ang": {"Si": [2.35, 2.35, 2.42], "species Cl": [2.07]}, "height_over_the_clean_face's_outermost_heavy_atom_ang": -0.3, "binding_energy_eV": {"r²SCAN": 105.14, "HSE06": 105.21, "PBEsol": 105.14}, "shifts": [{"from": "the substrate's own line", "eV": {"r²SCAN": 0.9, "HSE06": 0.92, "PBEsol": 0.8}, "initial-state_part_in_r²SCAN_eV": 0.67, "final-state_part_in_r²SCAN_eV": 0.23}], "in_r²SCAN": {"bader_charge_without_and_with_the_hole_e": [0.71, -0.51], "range_of_the_like_atoms'_initial-state_shifts_from_this_one_eV": [0.0, 0.21], "correction_for_the_hole's_images_already_included_eV": 2.45}}, {"line": "Si 2p3/2", "atom": "Si7", "which_is": "surface Si bonded to 3 Si, and to Mo of the species", "atoms_like_it_with_itself": 1, "bond_lengths_ang": {"Si": [2.35, 2.36, 2.58], "species Mo": [2.32]}, "height_over_the_clean_face's_outermost_heavy_atom_ang": -0.3, "binding_energy_eV": {"r²SCAN": 104.41, "HSE06": 104.5, "PBEsol": 104.5}, "shifts": [{"from": "the substrate's own line", "eV": {"r²SCAN": 0.16, "HSE06": 0.21, "PBEsol": 0.16}, "initial-state_part_in_r²SCAN_eV": 0.1, "final-state_part_in_r²SCAN_eV": 0.06}], "in_r²SCAN": {"bader_charge_without_and_with_the_hole_e": [0.17, -1.02], "correction_for_the_hole's_images_already_included_eV": 2.47}}, {"line": "Si 2p3/2", "atom": "Si8", "which_is": "surface Si bonded to 3 Si, and to O of the species", "atoms_like_it_with_itself": 1, "bond_lengths_ang": {"Si": [2.35, 2.38, 2.58], "species O": [1.71]}, "height_over_the_clean_face's_outermost_heavy_atom_ang": -0.3, "binding_energy_eV": {"r²SCAN": 105.49, "HSE06": 105.53, "PBEsol": 105.48}, "shifts": [{"from": "the substrate's own line", "eV": {"r²SCAN": 1.24, "HSE06": 1.24, "PBEsol": 1.14}, "initial-state_part_in_r²SCAN_eV": 1.02, "final-state_part_in_r²SCAN_eV": 0.22}], "in_r²SCAN": {"bader_charge_without_and_with_the_hole_e": [0.58, -0.16], "correction_for_the_hole's_images_already_included_eV": 2.45}}], "agreement_of_the_functionals": {"shifts_whose_sign_they_agree_on": 8, "shifts_whose_sign_they_disagree_on": 0, "their_mean_span": "0.18 eV, or 9% of the shifts' mean size"}, "clean_face's_top_atoms'_binding_energies_in_r²SCAN_eV": ["Si bonded to 3 Si, 0.0 Å deep: 103.74", "Si bonded to 4 Si, 1.5 Å deep: 104.27", "Si bonded to 3 Si, 0.7 Å deep: 104.46"], "structure": {"about": "In Å, with z along the outward normal. The atoms with lines are numbered, and the rest of the species and the slab's nearest atoms follow.", "cell_ang": [[10.872, 0.0, 0.0], [0.0, 10.872, 0.0], [0.0, 0.0, 23.0]], "atoms": ["Mo1 0.00 0.00 0.00", "Cl2 -4.24 -1.87 -0.13", "O3 1.15 -1.40 -0.39", "Cl4 -1.73 -0.01 1.41", "Cl5 1.03 2.07 0.10", "Si6 -3.67 -2.36 -2.06", "Si7 -0.93 0.44 -2.08", "Si8 0.94 -1.33 -2.08", "Cl -1.43 -4.55 -0.07", "Si -1.93 -4.04 -2.02", "Si -2.70 -0.58 -3.25", "Si 0.07 2.15 -3.35", "Si 2.73 -0.34 -3.25", "Si -5.43 -3.36 -3.24", "Si -0.10 -3.14 -3.21", "Si 2.00 2.82 -2.22", "Si 3.71 1.21 -1.73", "Si 1.36 0.80 -4.78", "Si -4.10 -4.56 -4.76", "Si -1.38 -1.87 -4.73"]}, "run_times": ["the ground state of a slab in VASP, in PBEsol and then r²SCAN, with its answer to a field (78 atoms): 568 s on 16 vCPUs (AMD EPYC).", "the ground state of a slab in VASP, in PBEsol and then r²SCAN and then HSE06 (78 atoms): 439 s on 16 vCPUs (AMD EPYC).", "a core hole of a slab in VASP, in PBEsol and then r²SCAN, 8 runs (78 atoms): 283 to 454 s each on 16 vCPUs (AMD EPYC, Intel Xeon).", "a core hole of a slab in VASP, in PBEsol and then r²SCAN and then HSE06, 8 runs (78 atoms): 275 to 591 s each on 16 vCPUs (AMD EPYC, Intel Xeon)."]}